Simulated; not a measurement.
{"formula": "Cu3FeCmTi3O12", "space_group": "R-3", "property": "band gap", "method": {"name": "HSE06, without phonons or spin–orbit coupling, but for the values that name the coupling", "program": "dft", "known_error": "We have no test on such magnets, and in our tests on four magnetic dioxides of actinides HSE06 missed the measured gap by 0.3 eV on average."}, "notes": ["The least direct gap is taken within one spin.", "Excitations within a partly filled d shell can absorb light far below this gap.", "That is with the moments along c, and is only an estimate, since a magnet's band edges may be other states in the two methods.", "Coordinates of k are in the reciprocal axes of the conventional cell.", "The remaining notes are on the crystal's structure and ground state.", "Nearly all the compounds of Cm from which the hull is built are copies of like elements' compounds, so a missing competing phase is likelier than usual.", "r²SCAN binds monovalent Cu in oxides too weakly against divalent Cu and the metal, by about 0.1 eV for each Cu atom in our test against measurement. So it makes Cu₂O unstable against CuO and Cu, though the real one is stable.", "r²SCAN+U can choose the wrong magnetic order, or give one to a crystal that really has none."], "values": {"band_gap_eV": 2.81, "gap_type": "between opposite spins", "valence_top_at": "zone-boundary point k = (0, 1, 0.5)", "conduction_bottom_at": "Γ", "least_direct_gap_eV": 2.85, "least_direct_gap_at": "zone-boundary point k = (0, 1, 0.5)", "band_gap_with_spin_orbit_eV": 2.8, "sizes_of_the_largest_moments_within_atomic_spheres_μB": {"Cm": 6.64, "Fe": 4.05, "Cu": 0.73}}, "structure": {"cell": {"a": 10.526, "c": 6.427}, "sites": [["Cu", "9d", 0.5, 0, 0.5], ["Fe", "3a", 0, 0, 0], ["Cm", "3b", 0, 0, 0.5], ["Ti", "9e", 0.5, 0, 0], ["O", "18f", 0.0172, 0.1624, 0.1858], ["O", "18f", 0.0417, 0.2592, 0.5841]], "relaxed_in": "r²SCAN+U (U = 2.5 eV on Fe and 1.4 eV on Ti)", "starting_structure": "a guess, made by putting other elements into another crystal's structure, with its cell estimated from like compounds, by learned potentials and a fit to DFT's volumes"}, "ground_state": {"method": "r²SCAN+U", "program": "dft", "energy_above_hull_meV_per_atom": 19, "band_gap_eV": 0.89, "band_gap_with_spin_orbit_eV": 0.88, "magnetic_order": "ferrimagnetic"}, "notes_on_the_results": {"notes": ["The valence top is in the minority spin, and the conduction bottom in the other.", "The gap with spin–orbit coupling is HSE06's, less the 0.01 eV that the coupling takes from the gap in r²SCAN+U on this structure."]}, "run_times": {"this_property": ["HSE06 single point with band energies (20 atoms, 32 k-points, bands at 2 k-points, spin-polarised): 2.2 min on 16 vCPUs (Intel Xeon)."]}}